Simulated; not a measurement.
{"formula": "Sc0.754In0.246N", "space_group": "Fm-3m", "property": "random alloy", "of": {"alloy": "Sc1-xInxN", "x": 0.246}, "method": {"name": "r²SCAN on a special quasirandom cell of 130 atoms, at 0 K and without the entropy of mixing; the gap is HSE06's without spin–orbit coupling, self-consistent on one k-point, plus what a dense mesh adds in the end members, and with degenerate band edges averaged", "program": "The DFT code, and icet 4.0 for the arrangement", "known_error": "In our tests on seven alloys with a gap and no moments, whose interaction parameters were between 0 and 0.25 eV, those lay 0.03 eV from measured or fitted values on average, usually above."}, "notes": ["The distances are means over each shared site's 6 nearest atoms.", "The formation energy is relative to hcp Sc (ferromagnetic in r²SCAN, unlike the real metal; the moments lower it by about 40 meV per atom), tetragonal In and N₂ molecules.", "Our list of phases has no other structure of this formula, so none was compared."], "structure": {"cell": {"a": 4.539}, "sites": [[{"Sc": 0.754, "In": 0.246}, "4a", 0, 0, 0], ["N", "4b", 0.5, 0.5, 0.5]], "relaxed_in": "r²SCAN", "starting_structure": "one between the relaxed ScN and InN, both begun in the structure of ScN, which is a measured one from the Crystallography Open Database"}, "values": {"band_gap_eV": null, "end_members_gaps_in_this_structure_eV": {"ScN": 0.92, "InN": 0.96}, "mixing_energy_meV_per_atom": 26.9, "interaction_parameter_eV_per_shared_site": 0.29, "formation_energy_eV_per_atom": -1.599, "density_g_per_cm3": 5.41, "volume_Å3_per_atom": 11.69, "volume_above_vegards_law_percent": 0.2, "mean_nearest_neighbour_distances_Å": {"Sc–N": 2.26, "In–N": 2.31}}, "ground_state": {"method": "r²SCAN", "program": "dft", "energy_above_hull_meV_per_atom": 68}, "notes_on_the_results": {"notes": ["Its gap in HSE06 has no value. Taken as they stand, this cell's levels give 2.02 eV, but that is 0.7 eV above the line between the end members' gaps, and so small a cell probably lacks the clusters that would narrow it.", "Among measured and predicted phases the hull is of ScN (Fm-3m) and InN (P6_3mc), and lies 41 meV per atom below the end members in this structure, from which the mixing energy is taken.", "The structure is the supercell's average, in ScN's symmetry, and the atoms lie up to 0.10 Å from its sites. A learned potential took the relaxation's first steps, and DFT finished it."]}, "run_times": {"this_property": ["r²SCAN single point, 10 runs (2 atoms): from 2 s (7×7×7 k-mesh, spin-polarised) to 6 s (520 k-points) on 4 vCPUs (AMD EPYC), summing to 34 s.", "r²SCAN relaxation, 4 runs (2 atoms): from 2 s (9×9×9 k-mesh, 4 steps) to 6 s (7×7×7 k-mesh, 7 steps) on 4 vCPUs (AMD EPYC), summing to 17 s.", "r²SCAN relaxation (130 atoms, 2×2×2 k-mesh, 4 steps): 1.9 min on 16 vCPUs (AMD EPYC).", "r²SCAN single point with band energies, 8 runs (2 atoms): from 2 s (10×10×10 k-mesh, bands at 12 k-points) to 5 s (65 k-points, bands at 5 k-points) on 4 vCPUs (AMD EPYC), summing to 31 s.", "r²SCAN single point with band energies (130 atoms, 1 k-point, bands at 4 k-points): 28 s on 16 vCPUs (AMD EPYC).", "The learned potential PET-MAD, first guess at the structure, which DFT may not use (2 atoms): 15 s on 4 vCPUs (AMD EPYC).", "The learned potential PET-MAD, relaxations of the shaken end members, with the choice of their supercell (130 atoms): 32 s on 4 vCPUs (Intel Xeon).", "HSE06 single point with band energies, 4 runs (2 atoms, bands at 5 k-points): from 7 s (65 k-points) to 11 s (9×9×9 k-mesh) on 16 vCPUs (AMD EPYC), summing to 35 s.", "icet and the learned potential PET-MAD, search for a special quasirandom structure, and its relaxation to start DFT from (130 atoms): 25 s on 4 vCPUs (Intel Xeon).", "r²SCAN+SOC single point with band energies, 2 runs (2 atoms, 65 k-points, bands at 5 k-points): 5 to 7 s each on 4 vCPUs (AMD EPYC).", "HSE06 single point with unfolded bands (130 atoms, 1 k-point, bands at 2 k-points): 34 min on 16 vCPUs (AMD EPYC).", "Together these used 10 vCPU-hours.", "Its runs, timed or not, include those on its pure end members."]}}